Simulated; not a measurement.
{"formula": "Pr6Fe13Zn", "space_group": "I4/mcm", "property": "relaxed structure and formation energy", "method": {"name": "r²SCAN", "program": "our DFT code", "known_error": "On magnetic metals in our tests, it missed measured formation enthalpies by 0.08 eV per atom and volumes by 2% on average. Its competing phases and elements may have used any of our builds. Put on one zero, their energies agreed within 0.13 meV per atom in nine of ten, but about one magnetic run in fifty ended in another state."}, "notes": ["A learned potential took the relaxation's first steps, and DFT finished it. No distortion of lower symmetry was looked for, except any that an order of spins or orbitals brings, so the crystal may be unstable against one.", "The hull is built from a list of measured and predicted phases of these elements, in the same method. Most of those were relaxed by a learned potential and then loosely by DFT, which in a few left the potential's cell as it was.", "The states at the Fermi level are averaged over about 0.1 eV.", "A label such as Pr1 counts that element's sites, in the structure's order.", "Our list of phases has no other structure of this formula, so none was compared.", "Pr is calculated as trivalent, with its 4f electrons held in the core, so their moment and levels are left out. Its PAW file is pslibrary's, regenerated with an added f projector that was set by agreement with VASP.", "Holding 4f in the core leaves false steps in formation energy from one lanthanide to the next. The energy above the hull mostly cancels these steps. r²SCAN puts the magnetic metals Cr, Fe and Co too low in energy beside many of their compounds, so one that has been made can seem unstable, most of all where that element is among its competing phases. In our tests, the formation energies of CoSb, Co₂P, Zr₂Co, HfCo₂, FeGe, FeSi and Cr₃Si lay about 0.1 to 0.2 eV per atom above measured ones, but those of Pt's alloys with Cr or Fe (CrPt₃, FePt, FePt₃ and Fe₃Pt) lay about as far below. A frozen 4f shell overstates the lanthanides' contraction.", "r²SCAN can give a metal moments that are too large, or that the real one lacks, and can choose the wrong order."], "caution": "Some of these results are doubtful; see the notes after them.", "values": {"formation_energy_eV_per_atom": 0.005, "energy_above_hull_meV_per_atom": 38, "band_gap_eV": 0.0, "states_at_fermi_level_per_eV_per_atom": 0.89, "unenhanced_sommerfeld_coefficient_mJ_per_K2_per_mol_of_atoms": 2.09, "density_g_per_cm3": 7.09, "volume_Å3_per_atom": 19.16, "magnetic_order_without_4f_moments": "antiferromagnetic", "kind_of_order_is_decided_in_this_method": false, "net_moment_without_4f_moments_μB_per_formula_unit": 0.0, "dimensions_of_bonding": 3, "is_polar": false, "nearest_neighbours_Å": {"Fe–Fe": 2.45, "Pr–Fe": 3.03, "Pr–Zn": 3.21}, "neighbours": {"Pr1": "12 Fe (4 at 3.11, 4 at 3.23 and 4 at 3.30 Å), 1 Zn at 3.21 Å and 4 Pr at 3.56 Å", "Pr2": "4 Fe (1 at 3.03, 2 at 3.20 and 1 at 3.41 Å), 2 Zn at 3.35 Å and 6 Pr at 3.43 to 3.83 Å", "Fe1": "12 Fe (4 at 2.45, 4 at 2.46 and 4 at 2.52 Å) [icosahedron]", "Fe2": "10 Fe at 2.45 to 2.62 Å and 2 Pr at 3.11 Å", "Fe3": "7 Fe at 2.52 to 2.63 Å and 5 Pr (2 at 3.20, 2 at 3.30 and 1 at 3.41 Å) [icosahedron]", "Fe4": "9 Fe at 2.46 to 2.71 Å and 3 Pr (1 at 3.03 and 2 at 3.23 Å) [icosahedron]", "Zn": "10 Pr (2 at 3.21 and 8 at 3.35 Å)"}, "lowest_mixture_of_other_formulas": [{"formula": "Fe", "share_of_atoms": 0.65}, {"formula": "Pr", "share_of_atoms": 0.217}, {"formula": "Pr5Zn3", "space_group": "P4/mmm", "share_of_atoms": 0.133, "formation_energy_eV_per_atom": -0.247, "structure_is_from": "Alexandria"}], "energy_above_that_mixture_meV_per_atom": 38}, "structure": {"cell": {"a": 8.152, "c": 23.07}, "sites": [["Pr", "8f", 0, 0, 0.1108], ["Pr", "16l", 0.1625, 0.6625, 0.19], ["Fe", "4d", 0, 0.5, 0], ["Fe", "16k", 0.0676, 0.2076, 0], ["Fe", "16l", 0.1142, 0.6142, 0.4067], ["Fe", "16l", 0.1777, 0.6777, 0.0588], ["Zn", "4a", 0, 0, 0.25]], "relaxed_in": "r²SCAN", "before_relaxation": {"source": "a calculated one from the Materials Project", "space_group": "I4/mcm", "cell": {"a": 8.097, "c": 23.159}, "sites": [["Pr", "8f", 0, 0, 0.1071], ["Pr", "16l", 0.1639, 0.6639, 0.1876], ["Fe", "4d", 0, 0.5, 0], ["Fe", "16k", 0.0664, 0.2103, 0], ["Fe", "16l", 0.1134, 0.6134, 0.4054], ["Fe", "16l", 0.1785, 0.6785, 0.0592], ["Zn", "4a", 0, 0, 0.25]]}}, "notes_on_the_results": {"notes": ["The formation energy is relative to double hcp Pr, ferromagnetic bcc Fe and hcp Zn.", "The relaxed crystal is itself among the listed phases, one from the Materials Project, and the Materials Project or the COD lists a sample in its space group.", "The magnetic order is undecided, since the lowest states are too close to rank with confidence."]}, "run_times": {"relaxation_and_ground_state": ["The learned potential PET-OMat, first guess at the structure, which DFT may not use (40 atoms): 12 s on 4 vCPUs (AMD EPYC).", "Our DFT code, r²SCAN single point (40 atoms, 16 k-points, spin-polarised): 6.7 min on 4 vCPUs (Intel Xeon).", "Our DFT code, r²SCAN single point (40 atoms, 75 k-points, spin-polarised, light settings): 3.5 min on 16 vCPUs (Intel Xeon).", "Our DFT code, r²SCAN relaxation, 3 runs (spin-polarised): from 75 s (40 atoms, 75 k-points, 6 steps) to 3.3 min (80 atoms, 32 k-points, 5 steps) on 16 vCPUs (Intel Xeon), summing to 6.1 min.", "Our DFT code, r²SCAN single point, 33 runs: from 15 s (40 atoms, 75 k-points, light settings) to 2.8 min (80 atoms, 32 k-points, spin-polarised, light settings) on 16 vCPUs, summing to 46 min.", "Our DFT code, r²SCAN single point with band energies (80 atoms, 72 k-points, bands at 24 k-points, spin-polarised): 5.0 min on 16 vCPUs (Intel Xeon).", "Together these used 17 vCPU-hours."]}}